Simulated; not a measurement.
{"formula": "Tl2PaZr2Se6", "space_group": "C2/m", "property": "relaxed structure and formation energy", "method": {"name": "r²SCAN+rVV10", "program": "dft", "known_error": "On compounds of Pa to Cm in our tests, with or without rVV10, it missed over 50 measured formation enthalpies by 0.07 to 0.08 eV per atom and 147 volumes by 2.2% on average. Its competing phases and elements may have used any of our builds. Put on one zero, their energies agreed within 0.13 meV per atom in nine of ten, but about one magnetic run in fifty ended in another state."}, "notes": ["A learned potential took the relaxation's first steps, and DFT finished it. No distortion of lower symmetry was looked for, except any that an order of spins or orbitals brings, so the crystal may be unstable against one.", "The values with spin–orbit coupling rest on a further run, with no atom moved and the spins started along c. All the others leave it out. With Pa to Cm we haven't tested the coupling's effect on the formation energy against measurement, and it can differ much between functionals and between programs.", "The hull is built from a list of measured and predicted phases of these elements, in the same method. Most of those were relaxed by a learned potential and then loosely by DFT, which in a few left the potential's cell as it was.", "In our tests the cohesive energies of 22 transition metals missed by 0.4 eV per atom on average, and a compound carries its elements' errors in proportion.", "In our tests the cohesive energies of Th to Cm missed by up to 1 eV per atom.", "Without spin–orbit coupling, which lowers free atoms of Tl, Pb, Bi and Po, the cohesive energy is too high.", "The states at the Fermi level are averaged over about 0.1 eV.", "A label such as Se1 counts that element's sites, in the structure's order.", "Our list of phases has no other structure of this formula, so none was compared.", "Few compounds of Pa have been made, so a missing competing phase is likelier than usual.", "A partly filled 5f shell has several states in r²SCAN, and a calculation can end in one that is up to 0.1 eV per atom above the lowest, with another gap and another ranking of the magnetic orders. In our tests, r²SCAN's volumes for metals with moments on uranium, plutonium or americium ran from 6% too small to 15% too large.", "Protactinium has no stable isotope, so this crystal is radioactive.", "r²SCAN+rVV10 can give a metal moments that are too large, or that the real one lacks, and can choose the wrong order."], "caution": "Some of these results are doubtful; see the notes after them.", "structure": {"cell": {"a": 6.736, "b": 11.693, "c": 8.222, "beta": 105.41}, "sites": [["Tl", "4g", 0, 0.1633, 0], ["Pa", "2c", 0, 0, 0.5], ["Zr", "4h", 0, 0.3338, 0.5], ["Se", "4i", 0.2793, 0, 0.2938], ["Se", "8j", 0.2388, 0.1714, 0.7051]], "relaxed_in": "r²SCAN+rVV10", "before_relaxation": {"source": "a calculated one from the Alexandria database", "space_group": "C2/m", "cell": {"a": 6.707, "b": 11.698, "c": 8.429, "beta": 105.37}, "sites": [["Tl", "4g", 0, 0.1624, 0], ["Pa", "2c", 0, 0, 0.5], ["Zr", "4h", 0, 0.3316, 0.5], ["Se", "4i", 0.2759, 0, 0.2973], ["Se", "8j", 0.2379, 0.1702, 0.7043]]}}, "values": {"formation_energy_eV_per_atom": -1.275, "energy_above_hull_meV_per_atom": 56, "cohesive_energy_eV_per_atom": 4.89, "band_gap_eV": 0.0, "states_at_fermi_level_per_eV_per_atom": 0.27, "unenhanced_sommerfeld_coefficient_mJ_per_K2_per_mol_of_atoms": 0.65, "density_g_per_cm3": 6.89, "volume_Å3_per_atom": 28.38, "magnetic_order": "ferromagnetic", "kind_of_order_is_decided_in_this_method": false, "net_moment_μB_per_formula_unit": 2.97, "formation_energy_with_spin_orbit_eV_per_atom": -1.25, "band_gap_with_spin_orbit_eV": 0.0, "states_at_fermi_level_with_spin_orbit_per_eV_per_atom": 0.33, "dimensions_of_bonding": 3, "is_polar": false, "nearest_neighbours_Å": {"Zr–Se": 2.74, "Pa–Se": 2.83, "Tl–Se": 3.23}, "neighbours": {"Tl": "6 Se (2 at 3.23, 2 at 3.25 and 2 at 3.26 Å)", "Pa": "6 Se (4 at 2.83 and 2 at 2.85 Å) [PaSe₆ octahedron]", "Zr": "6 Se (4 at 2.74 and 2 at 2.76 Å) [ZrSe₆ octahedron]", "Se1": "2 Zr at 2.74 Å, 1 Pa at 2.85 Å and 2 Tl at 3.26 Å", "Se2": "2 Zr at 2.74 and 2.76 Å, 1 Pa at 2.83 Å and 2 Tl at 3.23 and 3.25 Å"}, "shortest_distances_of_other_pairs_Å": {"Tl–Tl": 3.82, "Zr–Zr": 3.89, "Pa–Zr": 3.89}, "lowest_mixture_of_other_formulas": [{"formula": "TlZrSe2", "space_group": "P-3m1", "share_of_atoms": 0.727, "formation_energy_eV_per_atom": -1.217, "structure_is_from": "Alexandria"}, {"formula": "PaSe2", "space_group": "Pnma", "share_of_atoms": 0.273, "formation_energy_eV_per_atom": -1.637, "structure_is_by_analogy": true}], "energy_above_that_mixture_meV_per_atom": 56}, "notes_on_the_results": {"notes": ["Another state ties with parallel spins, which are shown by convention.", "Through its 6 Se, Tl shares edges with 3 Tl, 2 Pa and 4 Zr, and corners with 2 Pa and 4 Zr. Through its 6 Se, Pa shares edges with 4 Tl and 6 Zr, and corners with 4 Tl. Through its 6 Se, Zr shares edges with 4 Tl, 3 Pa and 3 Zr, and corners with 4 Tl.", "The formation energy is relative to hcp Tl, tetragonal Pa, ω-Zr (lower in r²SCAN+rVV10 than its usual form) and trigonal Se.", "The moments on protactinium are the spins alone, without the orbital moment, which opposes the spin and is usually as large or larger. The real moments on protactinium, and their order, may be quite different, and in many such metals they vanish.", "The magnetic order is undecided, since the lowest states are too close to rank with confidence.", "It has no gap, as the valence and conduction bands overlap, by at least 0.25 eV. DFT can miss strong correlation in the 5f bands of protactinium, so the real states at the Fermi level may be quite different.", "With spin–orbit coupling it has no gap, as the valence and conduction bands, of both spins together, overlap by at least 0.26 eV. Without it there is none, as they overlap by at least 0.25 eV. The two overlaps come from different k-points, so a change in them needn't all be the coupling's."]}, "run_times": {"relaxation_and_ground_state": ["The learned potential PET-MAD, first guess at the structure, which DFT may not use (11 atoms): 19 s on 4 vCPUs (AMD EPYC).", "r²SCAN+rVV10 single point (11 atoms, 30 k-points, spin-polarised): 17 s on 4 vCPUs (AMD EPYC).", "r²SCAN+rVV10 single point, 19 runs (light settings): from 9 s (11 atoms, 180 k-points, spin-polarised) to 2.9 min (44 atoms, 48 k-points, spin-polarised) on 16 vCPUs, summing to 14 min.", "r²SCAN+rVV10 relaxation, 4 runs (spin-polarised): from 29 s (11 atoms, 120 k-points, 6 steps) to 3.2 min (22 atoms, 180 k-points, 5 steps) on 16 vCPUs (Intel Xeon), summing to 5.6 min.", "r²SCAN+rVV10 single point with band energies, 5 runs (11 atoms, 360 k-points, spin-polarised): from 30 s (bands at 35 k-points) to 2.8 min (bands at 205 k-points) on 16 vCPUs (Intel Xeon), summing to 5.7 min.", "r²SCAN+rVV10 single point with density of states (11 atoms, 80 k-points, 640-point k-mesh for the density of states, spin-polarised): 23 s on 16 vCPUs (Intel Xeon).", "r²SCAN+rVV10+SOC single point with density of states (11 atoms, 80 k-points, 640-point k-mesh for the density of states): 2.5 min on 16 vCPUs (Intel Xeon).", "r²SCAN+rVV10+SOC single point with band energies (11 atoms, 80 k-points, bands at 18 k-points): 29 s on 16 vCPUs (AMD EPYC).", "Together these used 7.5 vCPU-hours."]}}